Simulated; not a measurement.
{"formula": "YIn3S6", "space_group": "P2_1/m", "property": "Bader charges", "method": {"name": "r²SCAN, with Bader's analysis of the density", "program": "our DFT code", "known_error": "In our tests on over 100 crystals, our DFT code's and VASP's mean charges of an element differed by 0.01 e in the median, and by about 0.3 e at most, in perchlorates, where our DFT code's match a calculation with all the electrons."}, "notes": ["Sites are numbered by element in the order of the structure's list, and are given only where an element's atoms differ by 0.05 e or more.", "A Bader charge is not an oxidation state: in a salt it's usually smaller, and in an alloy it also counts how the atoms share the space.", "Our own script averages the atoms' charges, and gives any maximum of the density on a bond between two like atoms of a non-metal or metalloid to those atoms.", "The remaining notes are on the crystal's structure and ground state.", "The gap in r²SCAN is typically 20 to 30% too narrow, by our tests."], "values": {"mean_charges_e": {"Y": 2.03, "In": 1.45, "S": -1.06}, "charges_of_unlike_sites_e": {"S1": -0.89, "S2": -1.0, "S3": -0.98, "S4": -1.14, "S5": -1.15, "S6": -1.22}, "mean_basin_volumes_Å3": {"Y": 14.4, "In": 15.4, "S": 26.1}}, "structure": {"cell": {"a": 10.85, "b": 3.852, "c": 11.221, "beta": 111.95}, "sites": [["Y", "2e", 0.2019, 0.25, 0.051], ["In", "2e", 0.334, 0.25, 0.4387], ["In", "2e", 0.5962, 0.25, 0.1692], ["In", "2e", 0.9824, 0.25, 0.7048], ["S", "2e", 0.1049, 0.25, 0.4515], ["S", "2e", 0.2396, 0.25, 0.7976], ["S", "2e", 0.5616, 0.25, 0.3961], ["S", "2e", 0.5895, 0.25, 0.9283], ["S", "2e", 0.7606, 0.25, 0.7449], ["S", "2e", 0.9631, 0.25, 0.101]], "relaxed_in": "r²SCAN", "starting_structure": "a calculated one from the Alexandria database"}, "ground_state": {"method": "r²SCAN", "program": "our DFT code", "energy_above_hull_meV_per_atom": 34, "magnetic_order": "none"}, "run_times": {"this_property": ["Our DFT code, r²SCAN single point with Bader charges (20 atoms, 90 k-points): 16 s on 16 vCPUs (AMD EPYC)."]}}